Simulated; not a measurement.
{"formula": "LaMgCo2", "space_group": "Amm2", "property": "relaxed structure and formation energy", "method": {"name": "r²SCAN", "program": "dft", "known_error": "On magnetic metals in our tests, it missed measured formation enthalpies by 0.08 eV per atom and volumes by 2% on average. Its competing phases and elements may have used any of our builds. Put on one zero, their energies agreed within 0.13 meV per atom in nine of ten, but about one magnetic run in fifty ended in another state."}, "notes": ["A learned potential took the relaxation's first steps, and DFT finished it. No distortion of lower symmetry was looked for, except any that an order of spins or orbitals brings, so the crystal may be unstable against one.", "The hull is built from a list of measured and predicted phases of these elements, in the same method. Most of those were relaxed by a learned potential and then loosely by DFT, which in a few left the potential's cell as it was.", "In our tests the cohesive energies of 22 transition metals missed by 0.4 eV per atom on average, and a compound carries its elements' errors in proportion.", "The states at the Fermi level are averaged over about 0.1 eV.", "A label such as Co1 counts that element's sites, in the structure's order.", "The formation energy is relative to double hcp La, hcp Mg and ferromagnetic fcc Co (lower in r²SCAN than its usual form).", "Our list of phases has no other structure of this formula, so none was compared.", "r²SCAN puts the magnetic metals Cr, Fe and Co too low in energy beside many of their compounds, so one that has been made can seem unstable, most of all where that element is among its competing phases. In our tests, the formation energies of CoSb, Co₂P, Zr₂Co, HfCo₂, FeGe, FeSi and Cr₃Si lay about 0.1 to 0.2 eV per atom above measured ones, but those of Pt's alloys with Cr or Fe (CrPt₃, FePt, FePt₃ and Fe₃Pt) lay about as far below.", "r²SCAN can give a metal moments that are too large, or that the real one lacks, and can choose the wrong order."], "caution": "Some of these results are doubtful; see the notes after them.", "values": {"formation_energy_eV_per_atom": 0.099, "energy_above_hull_meV_per_atom": 174, "cohesive_energy_eV_per_atom": 3.67, "band_gap_eV": 0.0, "states_at_fermi_level_per_eV_per_atom": 0.32, "unenhanced_sommerfeld_coefficient_mJ_per_K2_per_mol_of_atoms": 0.76, "density_g_per_cm3": 5.8, "volume_Å3_per_atom": 20.11, "magnetic_order": "antiferromagnetic", "kind_of_order_is_decided_in_this_method": true, "net_moment_μB_per_formula_unit": 0.0, "dimensions_of_bonding": 3, "is_polar": true, "nearest_neighbours_Å": {"Co–Co": 2.21, "Mg–Co": 2.75, "La–Co": 2.85}, "neighbours": {"La": "7 Co (1 at 2.85, 2 at 3.00 and 4 at 3.04 Å), 6 Mg (2 at 3.48 and 4 at 3.54 Å) and 2 La at 3.87 Å", "Mg": "7 Co (2 at 2.75, 4 at 2.93 and 1 at 3.22 Å) and 6 La (2 at 3.48 and 4 at 3.54 Å)", "Co1": "2 Co at 2.21 Å (122° apart), 3 La (1 at 2.85 and 2 at 3.00 Å) and 4 Mg at 2.93 Å", "Co2": "2 Co at 2.21 Å (122° apart), 3 Mg (2 at 2.75 and 1 at 3.22 Å) and 4 La at 3.04 Å"}, "shortest_distances_of_other_pairs_Å": {"Mg–Mg": 3.87}, "lowest_mixture_of_other_formulas": [{"formula": "LaCo3", "space_group": "R-3m", "share_of_atoms": 0.667, "formation_energy_eV_per_atom": -0.036, "structure_is_from": "Alexandria"}, {"formula": "LaMg3", "space_group": "Fm-3m", "share_of_atoms": 0.333, "formation_energy_eV_per_atom": -0.152, "structure_is_from": "the Materials Project"}], "energy_above_that_mixture_meV_per_atom": 174}, "structure": {"cell": {"a": 3.865, "b": 4.149, "c": 10.031}, "sites": [["La", "2a", 0, 0, 0], ["Mg", "2b", 0.5, 0, 0.2882], ["Co", "2a", 0, 0, 0.7158], ["Co", "2b", 0.5, 0, 0.6088]], "relaxed_in": "r²SCAN", "before_relaxation": {"source": "a calculated one from the Alexandria database", "space_group": "Amm2", "cell": {"a": 3.931, "b": 4.138, "c": 9.722}, "sites": [["La", "2a", 0, 0, 0], ["Mg", "2b", 0.5, 0, 0.2903], ["Co", "2a", 0, 0, 0.7089], ["Co", "2b", 0.5, 0, 0.6045]]}}, "notes_on_the_results": {"notes": ["In its magnetic order, a distortion strains the crystal by up to 0.2% and shifts atoms by up to 0.03 Å, which is averaged out in the structure that is given."]}, "run_times": {"relaxation_and_ground_state": ["The learned potential PET-OMat, first guess at the structure, which DFT may not use (4 atoms): 9 s on 4 vCPUs (Intel Xeon).", "r²SCAN single point, 6 runs: from 11 s (4 atoms, 120 k-points, spin-polarised) to 53 s (8 atoms, 288 k-points, spin-polarised, light settings) on 4 vCPUs (Intel Xeon), summing to 3.0 min.", "r²SCAN single point, 7 runs (8 atoms, spin-polarised): from 10 s (288 k-points, light settings) to 33 s (560 k-points) on 16 vCPUs (Intel Xeon), summing to 2.2 min.", "r²SCAN relaxation, 3 runs (spin-polarised): from 21 s (4 atoms, 504 k-points, 6 steps) to 1.8 min (4 atoms, 2,600 k-points, 5 steps) on 16 vCPUs (Intel Xeon), summing to 2.6 min.", "r²SCAN single point (4 atoms, 576 k-points, spin-polarised, light settings): 4.3 min on 4 vCPUs (Intel Xeon).", "r²SCAN single point with band energies (8 atoms, 560 k-points, bands at 391 k-points, spin-polarised): 60 s on 16 vCPUs (Intel Xeon).", "Together these used 2.1 vCPU-hours."]}}